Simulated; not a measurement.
{"formula": "MnPt9Ge2", "space_group": "P4/mmm", "property": "orbital make-up of the electronic states", "method": {"name": "r²SCAN, with Löwdin's projections of the states", "program": "our DFT code", "known_error": "In our tests on 61 crystals, our DFT code and VASP agreed within 0.05 eV on a centre and 1 point on a share nine times in ten, but another choice of orbitals often changes a share by 10 to 60% of itself, and typically moves a centre by 0.1 eV, or by 0.3 for an early metal's d and 0.7 for a metal's p."}, "notes": ["Our DFT code projects the states on free atoms' orbitals, made orthogonal by Löwdin's method, and our own script averages over energy, so counts and shares are approximate.", "A shell's centre is the mean energy of the middle 80% of its filled states, over all its element's atoms, and its marks are the means around their 10% and 90% points. Its count includes its share of the bonds, so a formally empty shell has one too.", "Energies are from the Fermi level, and states are counted down to −12 eV, or −17 for Ge 4s and Ge 4p. A shell may have gaps between its marks, so its centre is a mean and needn't be a level. Weight in a distant band can pull a mark far out, and the centre too.", "Densities of states are of both spins, and are converged to about 5%, except beside narrow peaks and in dips. Those at the Fermi level are averaged over about 0.1 eV, so beside a steep edge they take in its tail.", "The rest of the states lies in shells that aren't named, such as most elements' outer s, or in no orbital, as between the atoms. Most metals' empty p shells aren't projected on, so their neighbours' counts and shares take in part of that weight.", "These states are calculated without spin–orbit coupling, which would split Pt 5d.", "The remaining notes are on the crystal's structure and ground state.", "r²SCAN can give a metal moments that are too large, or that the real one lacks, and can choose the wrong order."], "values": {"filled_shells": {"Mn 3d": {"electrons_per_atom": 5.4, "centre_eV": -2.78, "lower_mark_eV": -5.1, "upper_mark_eV": -0.9}, "Pt 5d": {"electrons_per_atom": 9.0, "centre_eV": -3.52, "lower_mark_eV": -6.1, "upper_mark_eV": -1.1}, "Ge 4s": {"electrons_per_atom": 1.6, "centre_eV": -8.86, "lower_mark_eV": -11.5, "upper_mark_eV": -1.2}, "Ge 4p": {"electrons_per_atom": 2.6, "centre_eV": -5.44, "lower_mark_eV": -7.8, "upper_mark_eV": -2.0}}, "states_at_the_fermi_level_per_eV_per_atom": 0.57, "mean_states_per_eV_per_atom_in_ranges_from_the_fermi_level": {"−1.5 to 0 eV": 0.85, "−0.3 to 0 eV": 0.65, "0 to 0.3 eV": 0.44, "0 to 1.5 eV": 0.43}, "shares_at_the_fermi_level_percent": {"Pt 5d": 93, "Ge 4p": 1, "Mn 3d": 1, "the rest": 4}, "states_at_the_fermi_level_per_eV_per_atom_of_its_element": {"Mn 3d": 0.089, "Pt 5d": 0.71, "Ge 4s": 0.017, "Ge 4p": 0.048}}, "structure": {"cell": {"a": 3.917, "c": 11.832}, "sites": [["Mn", "1a", 0, 0, 0], ["Pt", "1c", 0.5, 0.5, 0], ["Pt", "2e", 0, 0.5, 0.5], ["Pt", "2h", 0.5, 0.5, 0.3352], ["Pt", "4i", 0, 0.5, 0.1662], ["Ge", "2g", 0, 0, 0.3253]], "relaxed_in": "r²SCAN", "starting_structure": "a calculated one from the Alexandria database"}, "ground_state": {"method": "r²SCAN", "program": "our DFT code", "energy_above_hull_meV_per_atom": 65, "magnetic_order": "antiferromagnetic"}, "notes_on_the_results": {"notes": ["Within 1.5 eV of the Fermi level the density of states, per eV and atom and averaged over about 0.1 eV, is highest (1.44) at the lower end of that range. Within 1.5 eV of the Fermi level it is lowest (0.11) at +0.60 eV."]}, "run_times": {"this_property": ["Our DFT code, r²SCAN single point with density of states (24 atoms, 135 k-points, 918-point k-mesh for the density of states, spin-polarised): 5.2 min on 16 vCPUs (Intel Xeon)."]}}